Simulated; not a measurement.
{"formula": "La3Zn2Al4", "space_group": "C2/m", "property": "magnetic moments under pressure", "method": {"name": "r²SCAN, from cells of slightly less and more volume with the shape and atoms relaxed, at 0 K", "program": "dft", "known_error": "In our tests of r²SCAN on three strongly magnetic metals, the net moment's fall with pressure was within 12% of the measured one in two of them, but three times too small in YFe₂, and in 29 crystals whose d ln m/d ln V was 1 or more, another meta-GGA found no magnetic order in half, and typically differed by a factor of two in the rest."}, "caution": "The crystal's structure or ground state is in some doubt; see the notes after the results.", "values": {"log_moment_slope_with_log_volume": -0.52, "hydrostatic_bulk_modulus_GPa": 58.6}, "structure": {"cell": {"a": 11.229, "b": 4.594, "c": 8.876, "beta": 106.79}, "sites": [["La", "2a", 0, 0, 0], ["La", "4i", 0.3496, 0, 0.3251], ["Zn", "4i", 0.3552, 0, 0.69], ["Al", "4i", 0.0805, 0, 0.4076], ["Al", "4i", 0.275, 0, 0.9373]], "relaxed_in": "r²SCAN", "starting_structure": "a calculated one from the Alexandria database"}, "ground_state": {"method": "r²SCAN", "program": "dft", "energy_above_hull_meV_per_atom": 38, "magnetic_order": "ferromagnetic", "kind_of_order_is_decided_in_this_method": false}, "notes_on_the_results": {"notes": ["With 2% less and more volume (steps of 0.02 in ln V), and the shape and atoms relaxed, in the same magnetic order, the pressure changes by +1.22 and −1.12 GPa, which is a bulk modulus of 58.6 GPa. Each 1% of volume changes a by 0.40%, b by 0.20% and c by 0.30%, and the angles too.", "The integral of the spin density's size, which is 0.10 μB per atom, changes by +1.29% when squeezed and by −0.80% when stretched, so d ln m/d ln V is −0.52. The net moment changes by +0.017 and −0.012 μB per formula unit.", "The remaining notes are on the crystal's structure and ground state.", "DFT often gives a metal weak moments that the real one lacks, so this one's may not be real."]}, "run_times": {"this_property": ["r²SCAN relaxation in a fixed cell, 9 runs (9 atoms, 480 k-points, spin-polarised): from 59 s (2 steps) to 2.5 min (4 steps) on 16 vCPUs (Intel Xeon), summing to 16 min."]}}